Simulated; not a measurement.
{"step": "Ru(tmm)(CO)3* → Ru(tmm)(CO)2* + CO*", "covered_by": "CH3CH(CH2)CH3*, 5 in the cell, or 3.1 a nm²", "abbreviations": {"CH3CH(CH2)CH3": "isobutyl, C4H9", "tmm": "trimethylenemethane, C4H6"}, "face": "RuAl(100)", "about": "Part of a network of reactions for the thermal atomic layer deposition of RuAl on itself. The slab was cut from the crystal at rev-vdW-DF2's lattice (a = 2.993 Å), and is 8.8 Å thick, with its lowest 57% of atoms held and Al outermost. In rev-vdW-DF2 it had the lowest surface energy of 8 endings of 5 low-index faces that aren't polar, each in its smallest cell, at chemical potentials midway between those of the film's equilibria with its two neighbouring solids. In rev-vdW-DF2's tests of this slab with Cl, CO and an adatom, a finer k-mesh than the energies' moved an energy of adsorption by up to 0.02 eV (0.9%), a wider cell (where the site was the same) by 0.02 eV (0.9%), and more held layers by 0.02 eV (1.2%), where the percentages are of those energies' mean size.", "method": "Plane-wave PAW DFT in our DFT code. rev-vdW-DF2 made the structures and vibrations, from starts that learned potentials proposed, and r²SCAN+rVV10, optB88-vdW and RPBE are single points on those structures. optB88-vdW is close kin to rev-vdW-DF2, so their agreement shows little. RPBE has no dispersion, so it binds large fragments too weakly, to the slab and to each other. A star marks what is adsorbed. Energies are electronic, with no zero-point energy unless they say so. PET-MAD ran with D3 dispersion. The slab is Al72Ru54, with its lowest 72 atoms held, in a cell of 1.61 nm² by 27.5 Å, with a dipole correction. Its k-mesh is 2×2 shifted for structures and 3×3 for energies, which are extrapolated from a Gaussian smearing of 0.2 eV. Each energy had a search for lower electronic states. rev-vdW-DF2's also tested for a magnet, and the other methods have spin only where it found one. In a bond or a structure the slab's atoms are marked (s) and the layer's (l), and z is from the slab's highest atom under the layer alone. Atoms count as bonded within 1.22 times the sum of their covalent radii plus 0.1 Å, and hollows of different stacking aren't told apart. Wavenumbers are with the slab held still, so by the reduced mass the stretch of a bond to one of its atoms is too low, by up to about half where that atom is much the lighter. The layer is held still too, so the stretch of a heavy atom's bond to one of its light atoms can be several times too low. The layer's copies are spectators, and whatever the equation names is added to them. Every structure has that same count, which stay whole on the slab but are arranged anew, and its energy is taken against the layer alone, as its own search arranged it, which needn't be the lowest way. What is added can squeeze the spectators into the rest of a small cell, which can cost more than on a wide face at this coverage. Only a metal atom that is added, bare or in a complex, may bond to spectators, and not if one of its ligands is their like. Any other bond to one counts as another species, and so as another step. Whether such a layer would form, or last at a process's temperature, isn't tested here. Each reactant and product is at its lowest found, in a cell of its own with the whole layer. But Ru(tmm)(CO)3* was sought by landing the free molecule, so a lower form may lie behind a barrier. A path may pass through such a form, and the values still count from the given one.", "the_layer_alone_in_rev-vdW-DF2": {"copies_by_their_bonds": {"C to 1 Al": 5}}, "search": "The learned potential PET-MAD began 18 scans and 40 guesses with the bonds half made, tried tops in 112 further arrangements of the spectators, and refined the lowest. DFT tried 3 of its lowest paths, and a lower one may exist. Moves between sites, of the spectators too, are taken to be faster than the step.", "known_errors": ["Against 15 barriers of small molecules on Ru, Rh, Ir and NiAl, derived from measurements (three are those of functionals that match molecular beams, one of them RPBE), the mean absolute error was 0.41 eV (46% of the mean size) in rev-vdW-DF2, 0.50 (55%) in r²SCAN+rVV10, 0.35 (39%) in optB88-vdW and 0.16 (18%) in RPBE. On average rev-vdW-DF2 put the 7 from the gas 0.56 eV (77%) too low, the 5 splittings on the surface 0.29 eV (31%) too low and the 3 recombinations 0.28 eV (22%) too high. In rev-vdW-DF2, 29 differences between them of over 0.2 eV (0.87 on average) were 58% off, and 86% had the right sign. So rev-vdW-DF2 missed our pass mark (0.2 eV and 25%, with differences under 50% off and 85% right in sign). RPBE met it. Trends between faces are barely tested. No measured case had a halogen, a precursor or a large ligand, or was on Mo or a silicide.", "In all 26 whole reactions that were checked against tabulated enthalpies (of metal halides, carbonyls and RuO₄), all four methods put the way from the gaseous precursor to the film too far uphill, by a mean 1.6 to 1.9 eV a molecule (47% to 57% of the mean size). Their spread doesn't show this error, and how it's shared among the steps is unknown.", "That check is of clean faces. Among spectators only two values were checked, water's binding among O on Ru and CO's barrier to burning among O on Rh (with 0.44 of a layer, against the measured 0.5), and the mean absolute error was 0.18 eV (20% of the mean size) in rev-vdW-DF2, 0.33 (37%) in r²SCAN+rVV10, 0.18 (21%) in optB88-vdW and 0.27 (30%) in RPBE. These are too few for a pass.", "A lower arrangement may exist. A fragment that is no step's reactant has seldom had such a start.", "Of 161 random states and tops on covered faces, a search twice as long from another seed found one lower by over 0.1 eV for 29 (18%), by 1.12 eV at most, and only a higher one for 25. It found one for 1 of the 2 that had none.", "In 14 random cases with no spin in the narrower cells, VASP's r²SCAN+rVV10 gave the saddles' heights over their two ends within 0.008 eV of this program's on average (1.0% of their mean size), and 0.04 eV at worst."], "outcome": "The top is a saddle that was converged on DFT's forces, with a negative curvature along its mode. DFT relaxations from its two sides gave the structures before and after it. Those could stop at 0.05 eV/Å, so either may be a shelf and no true minimum.", "top_above_the_reactants_eV": {"covered": {"rev-vdW-DF2": 0.4, "r²SCAN+rVV10": 0.31, "optB88-vdW": 0.6, "RPBE": 0.83, "range": "0.52 eV, 97% of their mean size (0.29 eV without RPBE)"}, "clean": {"rev-vdW-DF2": 0.36, "r²SCAN+rVV10": 0.45, "optB88-vdW": 0.46, "RPBE": 0.76}}, "top_above_the_free_molecule_eV": {"covered": {"rev-vdW-DF2": -0.59, "r²SCAN+rVV10": -0.77, "optB88-vdW": -0.77, "RPBE": 2.38, "range": "3.15 eV, 279% of their mean size (0.18 eV without RPBE)", "signs": "differ, but only by RPBE's"}, "clean": {"rev-vdW-DF2": -1.17, "r²SCAN+rVV10": -1.08, "optB88-vdW": -1.25, "RPBE": 0.5}}, "rise_of_the_top_from_the_clean_face_eV": {"rev-vdW-DF2": 0.58, "r²SCAN+rVV10": 0.31, "optB88-vdW": 0.48, "RPBE": 1.88, "range": "1.57 eV, 193% of their mean size (0.27 eV without RPBE)", "signs": "agree"}, "rates": {"about": "By transition-state theory, at kT/h over the highest in free energy of the top and the two sides, with no tunnelling, diffusion or count of equivalent paths. Where two fragments meet, a constant is per site, and is to be multiplied by both coverages. The adsorbate's atoms vibrate harmonically on a rigid slab, with imaginary modes and those under 50 cm⁻¹ raised to that, which understates the entropy of what is loosely bound. They leave out the layer's own vibrations and the entropy of its arrangements. The products apart have no energy here, so no rise to them is counted.", "°C": [200, 300, 400], "forward": {"rev-vdW-DF2_zero_point_change_to_the_top_eV": 0.0, "rev-vdW-DF2_prefactor_over_the_top_at_300_°C_per_s": "2.7e+11", "log10_rate_constant_per_s": {"rev-vdW-DF2": [7.2, 7.9, 8.4], "r²SCAN+rVV10": [8.1, 8.7, 9.1], "optB88-vdW": [5.0, 6.1, 6.9], "RPBE": [2.6, 4.1, 5.2], "range": [5.5, 4.6, 3.9], "range_without_RPBE": [3.1, 2.6, 2.2]}}, "from_the_gas": {"about": "Of an ideal gas that is trapped at every collision, and then either leaves or takes this step, on 15 sites a nm². It assumes a free way to where the path begins, which may be a ready hole in the layer, so the real chance may be orders of magnitude lower.", "collisions_per_site_and_s_at_10_Pa": [5200.0, 4700.0, 4400.0], "log10_chance_per_collision_if_the_way_in_is_free": {"rev-vdW-DF2": [-0.9, -1.9, -2.6], "r²SCAN+rVV10": [0.0, -0.5, -1.3], "optB88-vdW": [0.0, -0.5, -1.3], "RPBE": [-32.4, -28.0, -24.8], "range": [32.4, 27.5, 23.5], "range_without_RPBE": [0.9, 1.4, 1.3]}}}, "in_rev-vdW-DF2": {"apart": {"Ru(tmm)(CO)3*": "C to 1 Al (×2); O to 1 Al"}, "along_the_path": {"before": {"eV_against_the_top_on_the_structures_mesh": -0.19, "parting_Ru1–C12_Å": 2.17, "bonded": "Ru to 2 Al; C to 1 Al (×2); C to 3 Al and 1 Ru; O to 1 Al"}, "top": {"eV_against_the_top_on_the_structures_mesh": 0.0, "parting_Ru1–C12_Å": 2.72, "bonded": "Ru to 3 Al; C to 1 Al (×2); C to 2 Al and 1 Ru; O to 1 Al"}, "after": {"eV_against_the_top_on_the_structures_mesh": -0.48, "parting_Ru1–C12_Å": 3.65, "bonded": "Ru to 2 Al; C to 1 Al (×2); C to 3 Al and 1 Ru; O to 1 Al"}}, "at_the_top": {"bonds_to_the_slab_Å": {"Ru1–Al(s)": [2.52, 2.97, 2.99], "C2–Al(s)": [2.43], "C6–Al(s)": [2.04], "C12–Ru(s)": [1.94], "C12–Al(s)": [2.16, 2.2], "O13–Al(s)": [1.91]}, "own_bonds_Å": {"Ru1–C2": 2.29, "Ru1–C5": 2.27, "C2–C5": 1.46, "C5–C6": 1.47, "Ru1–C9": 2.31, "C5–C9": 1.41, "C12–O13": 1.29, "Ru1–C14": 1.87, "C14–O15": 1.17, "Ru1–C16": 1.88, "C16–O17": 1.16}, "bader_charge_e": -2.79, "bader_charges_e": {"Ru1": 0.16, "C2": -0.42, "C5": -0.05, "C6": -0.56, "C9": -0.1, "C12": -0.03, "O13": -1.27, "C14": 0.68, "O15": -1.15, "C16": 0.96, "O17": -1.11}, "work_function_eV": {"the_layer_alone": 3.88, "with_it": 4.21}, "wavenumbers_cm-1": "75i 58 86 103 107 117 131 143 154 206 211 279 289 343 361 365 394 419 432 453 459 467 486 503 517 534 614 625 750 799 852 923 956 963 1023 1044 1075 1262 1293 1343 1387 1419 1480 1852 1971 2909 2935 2992 3044 3062 3130", "to_the_nearest_spectators_Å": ["H7–H(l) 1.86", "H11–H(l) 2.27", "H4–H(l) 2.28"], "structure_Å": "Ru1 0.00 0.00 1.79; C2 1.31 -1.80 2.29; H3 1.96 -2.51 1.75; H4 0.76 -2.34 3.07; C5 2.02 -0.58 2.64; C6 3.23 -0.20 1.91; H7 3.98 -1.00 2.02; H8 3.67 0.73 2.32; C9 1.42 0.27 3.60; H10 0.82 -0.14 4.42; H11 1.87 1.24 3.78; C12 -1.63 -1.80 0.58; O13 -2.60 -2.07 1.39; C14 -0.45 1.81 2.00; O15 -0.74 2.88 2.38; C16 -1.25 -0.47 3.11; O17 -2.01 -0.63 3.97; Al(s) 0.77 2.03 -0.27; Al(s) -1.45 0.17 -0.27; Al(s) 0.85 -2.15 -0.07; Al(s) 2.96 -0.05 -0.11; Ru(s) -1.36 -2.18 -1.30; Al(s) -3.65 -2.24 -0.19; H(l) 5.61 -0.84 2.90; H(l) 2.82 3.07 4.74; H(l) -0.95 -3.76 2.54"}}, "notes": ["In RPBE the reactant lies above the free molecule at this structure, so barriers and rates from that state mean little there."], "doubts": ["The barrier to getting through the layer from the gas has no estimate here, and may be what limits this step."], "run_times": ["a search for a fragment's layers with the learned potential PET-MAD (269 atoms): 10,760 s on 16 vCPUs (AMD EPYC).", "anneals by molecular dynamics, and relaxations with a learned potential, and not DFT (191 atoms): 39 s on one shared H100.", "relaxations with a learned potential, and not DFT (191 atoms): 1 s on one shared H100.", "rev-vdW-DF2 relaxation of a slab in our DFT code, 4 runs (191 atoms): 204 to 556 s each on 16 vCPUs (AMD EPYC, Intel Xeon).", "rev-vdW-DF2 single point on a slab in our DFT code, with a search for lower electronic states, 2 runs (191 atoms): 74 to 336 s each on 16 vCPUs (AMD EPYC, Intel Xeon).", "a search for a fragment's poses with the learned potential PET-MAD (143 atoms): 1,227 s on 16 vCPUs (AMD EPYC).", "a search for a step's saddles with the learned potential PET-MAD, 2 runs (143 to 208 atoms): 4,838 to 6,100 s each on 16 vCPUs (AMD EPYC, Intel Xeon).", "a search for a fragment's poses among spectators with the learned potential PET-MAD (208 atoms): 6,005 s on 16 vCPUs (Intel Xeon).", "rev-vdW-DF2 search for a saddle and its ends in our DFT code, with the learned potential PET-MAD choosing the steps (208 atoms): 1,596 s on 16 vCPUs (AMD EPYC).", "r²SCAN+rVV10 single point on a slab in our DFT code, with a search for lower electronic states (191 atoms): 309 s on 16 vCPUs (AMD EPYC).", "optB88-vdW single point on a slab in our DFT code, with a search for lower electronic states (191 atoms): 104 s on 16 vCPUs (AMD EPYC).", "RPBE single point on a slab in our DFT code, with a search for lower electronic states (191 atoms): 139 s on 16 vCPUs (Intel Xeon).", "rev-vdW-DF2 single point on a slab in our DFT code, with a search for lower electronic states (208 atoms): 220 s on 32 vCPUs (AMD EPYC).", "r²SCAN+rVV10 single point on a slab in our DFT code, with a search for lower electronic states (208 atoms): 151 s on 32 vCPUs (AMD EPYC).", "optB88-vdW single point on a slab in our DFT code, with a search for lower electronic states (208 atoms): 51 s on 32 vCPUs (AMD EPYC).", "RPBE single point on a slab in our DFT code, with a search for lower electronic states (208 atoms): 45 s on 32 vCPUs (AMD EPYC).", "rev-vdW-DF2 force constants of an adsorbate by finite differences in our DFT code, 3 runs (208 atoms): 1,059 to 1,602 s each on 16 vCPUs (AMD EPYC, Intel Xeon)."]}